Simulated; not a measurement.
{"what": "Modifying a surface, as before an etch: added Br, on bare Si(111), with adatoms and rest atoms (2×2)", "coverage": "18 Br atoms in the cell, which is 11.7 per nm², or 3/2 for each (1×1) cell of the unreconstructed face", "series": "The coverage changes, through 2, 4, 6, 8, 12, 16, 18 and 24 in the cell.", "method": "Plane-wave PAW DFT in our DFT code, with a smooth cutoff centred on 570 eV, a Γ-centred 3×3 mesh, a dipole correction, and Gaussian smearing of 0.02 eV, extrapolated to zero. Slabs and gases were relaxed in r²SCAN+rVV10. RPBE, rev-vdW-DF2 and HSE06 are single points on the r²SCAN+rVV10 structures and lattice, and of those only rev-vdW-DF2 has dispersion. The cell keeps the untreated lattice, so a modified layer can be strained. Energies have no zero-point, thermal or spin–orbit terms, and none is a barrier. Each slab's energy had a search for lower electronic states, spin-polarised ones included (a lighter one in HSE06). Each gas is the lowest of a few shapes, in each functional's own lowest spin, which needn't be the measured ground state.", "starting_surface": "H₁₂Si₇₅, over 153.5 Å². The slab was cut from the bulk crystal, with 3 bilayers, adatoms on T4 sites and an H-capped back. The lowest bilayer and its H are held. The (2×2) pattern is a model of the real face's larger 7×7 reconstruction.", "search": "Basin hopping with short anneals, on the learned potentials PET-MAD-XS and PET-MAD-S (1.6), which have no spin, tried 18,414 structures, with the added atoms on the surface, in its bonds and beneath it. From the lowest, 400 more were tried on another learned potential. The lowest structures at a neighbouring coverage (after a further search) and with other added elements were also tried here, first on a learned potential. The structure shown was missed by this coverage's own search, and found by a further search from a neighbouring coverage's lowest. The surface's own atoms could move, but none was added or lost. A structure didn't count if a molecule had come off, if two like added atoms had bonded, if one lay among the held atoms, or if it stood over 6 Å above the starting top. DFT calculated 22 of them and relaxed 11, with PET-MAD-S choosing the optimiser's steps. The lowest in this cell needn't be the real surface's form, nor one that it can reach.", "known_errors": "This kind's check against measurements passed for structures, and missed for energies and levels. In r²SCAN+rVV10, 25 bond lengths of adatoms on metals, Si and Ge were off by a mean 1.3% (0.03 Å), and the commonest site was right in all 30 layers, though for I on Ni(100) the lowest structure was a rebuilt one, and not the measured overlayer. It overbound H, O, Cl and I on metals by a mean 12% of the bond to the free atom (0.41 eV in 14 cases, against a mark of 8%), and by 28% in the four with a halogen. On those 14, rev-vdW-DF2 erred by 12% and RPBE by 5%. They take the lowest calculated coverage, which can be below the measured one. In r²SCAN+rVV10, eight changes of a work function, ionisation energy or electron affinity were off by a mean 38% (0.51 eV, against a mark of 25%), and 11 of 12 measured signs were right. The largest error was 87% (2.6 eV), for O on diamond, where the search found a rebuilt layer that the real surface needn't have. No binding energy was checked on a semiconductor. Against nine measured enthalpies of reactions among main-group gases, the bare electronic energies were off by a mean 2% (0.16 eV) in r²SCAN+rVV10, 8% in RPBE, 5% in rev-vdW-DF2 and 2% in HSE06. Against four of tungsten's fluorides, which also lack spin–orbit coupling, r²SCAN+rVV10 overbound by a mean 7% (0.9 eV). Removal energies haven't been checked against measurements, and aren't etch rates. They can jump by several eV between coverages, with how well the hole heals. Of about 1,600 whose remaining atoms another calculation also reached, a fifth were over 10% lower with the rest in its lowest known form. RPBE's removal energies can be far below the others'. In one test each on Si, TiN and HfO₂, relaxing the slabs in RPBE at its own volume raised them by 1, 5 and 19% (up to 0.65 eV), which closed under a fifth of that difference. A second search, twice as hard and from another seed, ended over 0.05 eV a cell above or below the first in 3 of 78 plain overlayers, and in 33 of 76 rebuilt layers. Those 33 differed by a median 3% of the mean reaction energy (0.04 eV), and four by over 10%. On the same structures and one k-point, VASP differed from our DFT code by a mean 0.7% in both 173 reaction energies (0.01 eV) and 100 removal energies (0.03 eV). Lower structures can still have been missed. A rebuilt layer's shift of levels depends on the structure that its search ended in, which all the methods share. In 76 such layers a second search moved it by a mean 22% (0.24 eV) in r²SCAN+rVV10, and by up to 2 eV, with a change of sign. It moved 78 plain overlayers' shifts by a mean 4%, and seven of those by 0.05 to 0.5 eV.", "lowest_structure_in_r²SCAN+rVV10": "Back bonds broken in the cell: 11. Added atoms that lie beneath a neighbour: 0. Atoms other than H, N, O, S and halogens that lie over 1.2 Å from the starting places that they best match: 4 Si (up to 6.1 Å; 4 lifted by over 1.5 Å, and at most 3.7). New bonds among the surface's own atoms: 2 Si–Si. DFT also reached a lower structure, which doesn't count, as Si₃Br₆ had come off it. The lowest that doesn't count lies 3.03 eV a cell below this one (9% of the first reaction's size).", "reaction_energies_eV (negative is downhill)": [{"reaction": "1/2 Br₂(g) → Br(surface)", "mean_from_the_starting_surface": {"r²SCAN+rVV10": -1.8, "RPBE": -1.22, "rev-vdW-DF2": -1.64, "HSE06": -1.57}, "methods_on_its_sign": "they agree", "mean_from_16_to_18_in_the_cell": {"r²SCAN+rVV10": 0.19, "RPBE": 0.84, "rev-vdW-DF2": 0.15, "HSE06": 0.53}}, {"reaction": "Br(g) → Br(surface)", "mean_from_the_starting_surface": {"r²SCAN+rVV10": -2.97, "RPBE": -2.33, "rev-vdW-DF2": -2.88, "HSE06": -2.7}, "methods_on_its_sign": "they agree"}, {"reaction": "HBr(g) → Br(surface) + 1/2 H₂(g)", "mean_from_the_starting_surface": {"r²SCAN+rVV10": -1.28, "RPBE": -0.74, "rev-vdW-DF2": -1.2, "HSE06": -1.02}, "methods_on_its_sign": "they agree"}], "taking_off_an_atom": {"about": "The energy to take one atom of the surface into the gas, alone or with ligands from within 5 Å. PET-MAD-S ranked up to 12 unlike atoms that have enough within that reach, mostly with only their own and the nearest others, and DFT relaxed what the easiest of those left behind. That had no further search, so each value is an upper bound on its reaction's energy in this cell. A lone atom was taken from a modified site. Bonds and moves are net changes, since a like atom can drop into the hole. Only these products were tried.", "from_this_surface": [{"leaves_as": "SiBr₃(g)", "its_unpaired_electrons_in_r²SCAN+rVV10": 1, "energy_eV": {"r²SCAN+rVV10": 1.52, "RPBE": -0.87, "rev-vdW-DF2": 1.5, "HSE06": 0.65}, "methods_on_the_sign": "they disagree, though the two with dispersion agree", "bonds_cut": {"Si–Si": 3, "Si–Br": 2}, "net_bonds_gained_by_the_rest": {"Si–Si": 1}, "its_ligands": "It had 1 of its 3 ligands, and took 2 from other atoms.", "atoms_tried": 4, "largest_move_of_the_rest_Å": 2.1, "with_the_rest_in_its_lowest_known_form": {"about": "Another calculation reached a lower structure of the remaining atoms, by taking SiBr₃ off the surface with added Br (18 in the cell), in another structure of that surface. Getting there from this one may take several hops, which weren't calculated.", "energy_eV": {"r²SCAN+rVV10": 1.2, "RPBE": -0.88, "rev-vdW-DF2": 1.28, "HSE06": 0.38}}}, {"leaves_as": "SiBr₂(g)", "its_unpaired_electrons_in_r²SCAN+rVV10": 0, "energy_eV": {"r²SCAN+rVV10": 1.19, "RPBE": -0.62, "rev-vdW-DF2": 0.92, "HSE06": 0.51}, "methods_on_the_sign": "they disagree, though the two with dispersion agree", "bonds_cut": {"Si–Si": 3, "Si–Br": 1}, "net_bonds_gained_by_the_rest": {"Si–Si": 1}, "its_ligands": "It had 1 of its 2 ligands, and took 1 from other atoms.", "atoms_tried": 4, "largest_move_of_the_rest_Å": 2.8, "with_the_rest_in_its_lowest_known_form": {"about": "Another calculation reached a lower structure of the remaining atoms, by taking SiBr₂ off the surface with added Br (18 in the cell), in another structure of that surface. Getting there from this one may take several hops, which weren't calculated.", "energy_eV": {"r²SCAN+rVV10": 1.08, "RPBE": -0.62, "rev-vdW-DF2": 0.91, "HSE06": 0.35}}}, {"leaves_as": "SiBr₄(g)", "its_unpaired_electrons_in_r²SCAN+rVV10": 0, "energy_eV": {"r²SCAN+rVV10": 0.7, "RPBE": -0.88, "rev-vdW-DF2": 0.54, "HSE06": -0.14}, "methods_on_the_sign": "they disagree, though the two with dispersion agree", "bonds_cut": {"Si–Si": 1, "Si–Br": 1}, "net_bonds_gained_by_the_rest": {"Si–Br": 1}, "its_ligands": "It had 3 of its 4 ligands, and took 1 from other atoms.", "atoms_tried": 4, "largest_move_of_the_rest_Å": 1.45, "with_the_rest_in_its_lowest_known_form": {"about": "Another calculation reached a lower structure of the remaining atoms, by taking SiBr₂ off the surface with added Br (16 in the cell). Getting there from this one may take several hops, which weren't calculated.", "energy_eV": {"r²SCAN+rVV10": -2.77, "RPBE": -4.35, "rev-vdW-DF2": -2.42, "HSE06": -3.7}}}], "from_the_starting_surface": [{"leaves_as": "Si(g)", "its_unpaired_electrons_in_r²SCAN+rVV10": 2, "energy_eV": {"r²SCAN+rVV10": 5.23, "RPBE": 4.85, "rev-vdW-DF2": 5.2, "HSE06": 5.11}, "methods_on_the_sign": "they agree", "bonds_cut": {"Si–Si": 4}, "atoms_tried": 5, "largest_move_of_the_rest_Å": 0.53}]}, "the_modified_layer": {"about": "All in r²SCAN+rVV10, as means over each group. For the surface's own atoms, two numbers are the values before and after the modification. Bonds are judged by distance. A back bond joins two of the starting surface's atoms, other than H and terminal groups, and counts as broken once it's 25% longer or another atom has gone into it. ICOHP (more negative for a stronger covalent bond, and not a bond energy) and the bond order ICOBI come from our DFT code's own, still provisional projection, and compare only between bonds of the same elements. Bader's charges are left out where their basins are in doubt. Löwdin's depend on the projection, and show only trends.", "added_atoms": [{"atoms": "18 Br, bonded to 1 Si", "height_over_those_Å": 1.75, "Bader_charge_e": -0.67, "Löwdin_charge_e": -0.13, "Br–Si": {"length_Å": 2.231, "ICOHP_eV": -6.14, "ICOBI": 0.89}}], "lowest_and_highest_added_atom_over_the_starting_top_Å": [-2.63, 5.17], "mean_distance_to_the_nearest_like_added_atom_Å": {"Br": 3.42}, "the_surface's_atoms": [{"atoms": "11 Si, bonded to 1 Br of the added atoms", "rise_Å": -0.02, "Bader_charge_e": [0.02, null], "change_of_Löwdin_charge_e": 0.28, "back_bonds_an_atom": {"before": 3.7, "kept": 3.0, "broken": 0.7}, "kept_back_bonds": {"to": "Si", "length_Å": [2.383, 2.366], "ICOHP_eV": [-5.19, -5.4], "ICOBI": [0.902, 0.893]}}, {"atoms": "2 lifted Si, bonded to 1 Br of the added atoms", "rise_Å": 1.71, "Bader_charge_e": [0.09, 0.8], "change_of_Löwdin_charge_e": 0.15, "back_bonds_an_atom": {"before": 4.0, "kept": 2.0, "broken": 2.0, "new": {"Si": 1.0}}, "kept_back_bonds": {"to": "Si", "length_Å": [2.408, 2.449], "ICOHP_eV": [-5.09, -4.93], "ICOBI": [0.907, 0.834]}}, {"atoms": "1 lifted Si, bonded to 2 Br of the added atoms", "rise_Å": 1.57, "Bader_charge_e": [0.13, 1.28], "change_of_Löwdin_charge_e": 0.33, "back_bonds_an_atom": {"before": 4.0, "kept": 1.0, "broken": 3.0, "new": {"Si": 1.0}}, "kept_back_bonds": {"to": "Si", "length_Å": [2.47, 2.525], "ICOHP_eV": [-4.29, -4.51], "ICOBI": [0.853, 0.811]}}, {"atoms": "1 lifted Si, bonded to 3 Br of the added atoms", "rise_Å": 3.67, "Bader_charge_e": [0.13, 1.95], "change_of_Löwdin_charge_e": 0.54, "back_bonds_an_atom": {"before": 4.0, "kept": 0.0, "broken": 4.0, "new": {"Si": 1.0}}}], "broken_back_bonds_in_the_cell": 11}, "levels_eV": {"about": "The edges are the highest filled and lowest empty levels on the mesh, from the vacuum over the top face. The whole slab's are often states of its untreated back, so the upper half's take only levels with a third or more of their weight above about the starting slab's middle, and can jump by 1 eV or more as a level crosses that share. They are a thin slab's, which may be surface states, and aren't the bulk's ionisation energy or electron affinity.", "edges": {"r²SCAN+rVV10": {"before": {"whole_slab": [-5.07, -4.35], "upper_half": [-5.07, -4.35]}, "after": {"whole_slab": [-5.98, -4.93], "upper_half": [-5.98, -4.93]}}, "HSE06": {"before": {"whole_slab": [-5.21, -4.15], "upper_half": [-5.21, -4.15]}, "after": {"whole_slab": [-6.3, -4.84], "upper_half": [-6.3, -4.84]}}}, "rise_of_the_vacuum_level_over_the_held_atoms'_potential": {"r²SCAN+rVV10": 0.93, "RPBE": 0.84, "rev-vdW-DF2": 0.89, "HSE06": 1.09}}, "other_structures": {"others_that_r²SCAN+rVV10_relaxed_to_within_0.01_to_0.2_eV_a_cell": 2, "some_with_other_sites_or_bonds (which needn't be the next lowest)": [{"r²SCAN+rVV10_energy_above_this_one_eV_a_cell": 0.02, "added_atoms": "18 Br bonded to 1 Si. Broken bonds of the surface's own: 14. New ones: 5."}]}, "structure": {"about": "Relaxed in r²SCAN+rVV10, in Cartesian Å, and without its 36 deepest atoms.", "cell": [[13.315, 0.0, 0.0], [-6.657, 11.531, 0.0], [0.0, 0.0, 29.0]], "added": ["Br 7.80 0.66 16.90", "Br 3.65 9.92 15.92", "Br 0.26 8.92 15.85", "Br 6.22 3.30 14.77", "Br 4.86 0.31 14.58", "Br 1.23 5.75 14.02", "Br 9.97 1.51 13.97", "Br -2.14 5.60 13.12", "Br 3.06 2.94 13.01", "Br 2.73 8.68 12.92", "Br 5.75 9.96 12.76", "Br 5.25 6.03 12.74", "Br -0.45 2.27 12.73", "Br 8.55 7.71 12.72", "Br -0.92 9.21 12.69", "Br -4.39 11.19 12.67", "Br 8.25 4.00 12.51", "Br 1.01 5.66 9.10"], "others": ["Si 1.60 10.63 15.40", "Si 6.19 1.59 13.30", "Si 8.23 0.29 13.27", "Si 1.15 5.74 11.80", "Si -1.19 5.74 11.11", "Si 2.31 3.74 11.05", "Si 2.24 7.73 10.96", "Si 5.61 1.93 10.87", "Si 2.11 11.48 10.85", "Si -1.05 1.93 10.59", "Si 5.56 9.62 10.57", "Si 5.54 5.79 10.54", "Si 8.86 7.68 10.51", "Si -1.12 9.56 10.49", "Si -4.44 11.51 10.48", "Si 8.86 3.84 10.38", "Si 11.02 0.01 9.96", "Si 4.43 3.82 9.94", "Si -2.14 3.89 9.90", "Si 4.49 0.05 9.88", "Si -2.18 7.58 9.87", "Si 1.12 9.55 9.86", "Si 4.36 7.68 9.85", "Si 1.16 2.00 9.84", "Si 7.74 1.85 9.82", "Si 7.76 9.60 9.70", "Si 7.75 5.78 9.70", "Si 11.07 0.04 7.54", "Si 4.44 3.81 7.53", "Si -2.20 3.88 7.50", "Si 4.47 0.01 7.49", "Si -2.22 7.64 7.48", "Si 1.15 9.61 7.48", "Si 4.41 7.73 7.47", "Si 1.16 1.95 7.46", "Si 7.76 1.89 7.45", "Si -5.55 9.62 7.38", "Si 7.74 5.78 7.37", "Si 1.13 5.77 6.88", "Si -0.01 0.03 6.67", "Si 9.99 1.94 6.67", "Si -3.30 9.60 6.67", "Si 6.64 3.83 6.66", "Si 3.34 9.65 6.65", "Si 3.36 1.91 6.64", "Si 0.01 11.51 6.64", "Si 9.98 5.76 6.63", "Si 6.62 7.70 6.62", "Si 3.43 5.76 6.60", "Si -0.03 7.76 6.59", "Si -0.03 3.78 6.57"]}, "run_times": ["r²SCAN+rVV10 relaxation of the starting surface in our DFT code, with other functionals' single points (87 atoms): 509 s on 16 vCPUs (AMD EPYC).", "r²SCAN+rVV10 relaxations of a gas in our DFT code, with other functionals' single points, 8 runs (1 to 5 atoms): 29 to 625 s each on 8 vCPUs (AMD EPYC, Intel Xeon).", "r²SCAN+rVV10 relaxations with the treatment undone, in our DFT code (87 atoms): 248 s on 16 vCPUs (AMD EPYC 9755).", "r²SCAN+rVV10 relaxations of the surfaces that products leave behind, in our DFT code, with other functionals' single points (86 atoms): 1,273 s on 16 vCPUs (AMD EPYC).", "HSE06 single points in our DFT code, from r²SCAN+rVV10's states, 3 runs (87 to 105 atoms): 60 to 129 s each on one H100.", "basin hopping on the learned potentials PET-MAD-XS and PET-MAD-S (1.6), 3 runs (105 atoms): 1,824 to 3,271 s each on 16 vCPUs (AMD EPYC, Intel Xeon).", "random changes to structures, with no calculation, 2 runs: 6 to 7 s each on 4 vCPUs (AMD EPYC).", "relaxations with a learned potential, and not DFT, 4 runs (105 atoms): 3 to 13 s each on one shared H100.", "r²SCAN+rVV10 relaxations of a coverage's candidates in our DFT code, with other functionals' single points, 2 runs (105 atoms): 2,366 to 3,443 s each on 16 vCPUs (Intel Xeon 6975P-C).", "r²SCAN+rVV10 relaxations of the surfaces that products leave behind, in our DFT code, with other functionals' single points, 2 runs (100 to 101 atoms): 4,001 to 5,572 s each on 32 vCPUs (AMD EPYC 9755)."]}